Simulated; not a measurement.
{"formula": "YNiRu2B", "space_group": "P4/mmm", "property": "Bader charges", "method": {"name": "r²SCAN, with Bader's analysis of the density", "program": "our DFT code", "known_error": "In our tests on over 100 crystals, our DFT code's and VASP's mean charges of an element differed by 0.01 e in the median, and by about 0.3 e at most, in perchlorates, where our DFT code's match a calculation with all the electrons."}, "notes": ["A Bader charge is not an oxidation state: in a salt it's usually smaller, and in an alloy it also counts how the atoms share the space.", "Our own script averages the atoms' charges, and gives any maximum of the density on a bond between two like atoms of a non-metal or metalloid to those atoms.", "Electrons between the atoms, as in an electride, count as an atom's unless the density has a maximum there."], "caution": "The crystal's structure or ground state is in some doubt; see the notes after the results.", "structure": {"cell": {"a": 4.194, "c": 3.951}, "sites": [["Y", "1a", 0, 0, 0], ["Ni", "1c", 0.5, 0.5, 0], ["Ru", "2e", 0, 0.5, 0.5], ["B", "1d", 0.5, 0.5, 0.5]], "relaxed_in": "r²SCAN", "starting_structure": "a calculated one from the Alexandria database"}, "values": {"mean_charges_e": {"Y": 1.66, "Ni": -0.22, "Ru": -0.52, "B": -0.4}, "mean_basin_volumes_Å3": {"Y": 13.2, "Ni": 13.2, "Ru": 17.8, "B": 7.5}}, "ground_state": {"method": "r²SCAN", "program": "our DFT code", "energy_above_hull_meV_per_atom": 70, "magnetic_order": "ferromagnetic", "kind_of_order_is_decided_in_this_method": false}, "notes_on_the_results": {"notes": ["The remaining notes are on the crystal's structure and ground state.", "The magnetic order is undecided, since the lowest states are too close to rank with confidence. DFT often gives a metal weak moments that the real one lacks, so this one's may not be real."]}, "run_times": {"this_property": ["Our DFT code, r²SCAN single point with Bader charges (5 atoms, 1,296 k-points, spin-polarised): 45 s on 4 vCPUs (AMD EPYC)."]}}